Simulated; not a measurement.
{"formula": "LaCuO2", "space_group": "R-3m", "property": "the optical frequencies, with the atoms that move in each", "method": {"name": "lattice dynamics at Γ, starting from the crystal as relaxed in HSEsol", "program": "our DFT code", "run_in": "HSEsol", "as_run": ["Our DFT code calculated the vibrations at Γ by perturbation theory in HSEsol, for the relaxed crystal."], "in_general": "The harmonic frequencies at the zone centre of the primitive cell are calculated in the ground state's own method and magnetic order, for a metal or an insulator. They leave out the longitudinal shift, anharmonicity and the rest of the zone, so they can't show that a crystal is stable. Against 15 or more crystals' measurements, r²SCAN's and HSE06's highest frequency was typically 2 or 3% off, more if soft. Our DFT code gives the force constants, or VASP the forces on displaced atoms, from which our own scripts take them. The scripts impose the crystal's symmetry and the acoustic sum rule, and find the modes."}, "notes": ["Our DFT code calculated the vibrations at Γ by perturbation theory in HSEsol, for the relaxed crystal."], "values": {"lowest_optical_vibration_at_Γ_in_cm⁻¹": 120, "highest_vibration_at_Γ_without_the_longitudinal_shift_in_cm⁻¹": 664}, "structure": {"cell": {"a": 3.809, "c": 16.831}, "sites": [["La", "3a", 0, 0, 0], ["Cu", "3b", 0, 0, 0.5], ["O", "6c", 0, 0, 0.3938]], "relaxed_in": "HSEsol", "starting_structure": "a measured one from the Crystallography Open Database"}, "notes_on_the_results": {"notes": ["Optical vibrations at Γ in cm⁻¹, each with the element that has the largest share of its kinetic energy: 120 (×2, 67% Cu), 206 (43% Cu), 293 (×2, 86% O), 316 (×2, 100% O), 634 (70% O), 664 (100% O). In a polar crystal these are the transverse frequencies.", "Each element's frequency in cm⁻¹, if one of its atoms moved in every primitive cell, all in step, with the other atoms held, as a root mean square over sites and directions: La 117, Cu 235 and O 424. That leaves out the forces between an atom and its own copies, the nearest 3.8 Å away, so an atom that moved alone could be far faster. The root mean square of all the frequencies at Γ, with the three acoustic ones as zero, is 327 cm⁻¹."]}, "run_times": {"this_calculation": ["Our DFT code, HSEsol DFPT Γ-point phonons with their ground state (4 atoms, 196 k-points): 2.6 min on 16 vCPUs (Intel Xeon)."]}}